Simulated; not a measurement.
{"formula": "BaNiO3", "space_group": "P6_3/mmc", "property": "point defect", "of": {"defect": "interstitial Ni"}, "method": {"name": "HSE06 supercell at one k-point, with the atoms held where r²SCAN left them after a search in PBEsol, and corrected for its size", "program": "VASP 6.6.1, with our DFT code for the band gap and the permittivities, and pydefect 0.10.1 for the correction", "known_error": "This sort of defect wasn't checked systematically, but donors' levels deeper than 0.1 eV were 0.3 eV from measured ones on average, and anion vacancies' 0.5 eV."}, "notes": ["Charges from +4 to −2 were calculated, in a supercell of 60 atoms whose images lie 9.6 Å apart. There, at one mean-value k-point, away from Γ, VASP relaxed 31 defect structures with PBEsol, and then, with r²SCAN, the best at each charge that the defect held. A relaxation stops, often at its first step in the second functional, once it is predicted to gain under 4 meV more in the first or 8 meV in the second, and that gain is counted. One that runs out of steps may have up to 50 meV left. The size correction (after Kumagai and Oba) uses a static permittivity of 12 to 103 by axis.", "Only its likeliest places were calculated, so a lower one may have been missed. Only the nearest neighbours are listed, so longer bonds may be left out. The host's Ni may turn high-spin beside a defect, which wasn't sought, so lower states may have been missed.", "In such a compound of Ni, HSE06's gap may be too wide as well as too narrow, and the levels' depths err with it.", "The remaining notes are on the crystal's structure and ground state.", "The gap in r²SCAN is typically 20 to 30% too narrow, by our tests."], "caution": "Some of these results are doubtful; see the notes after them.", "values": {"host_band_gap_eV": 3.25, "stable_charges": null, "transition_levels": [{"charges": "+2/-1", "above_valence_band_eV": null, "below_conduction_band_eV": null}, {"charges": "-1/-2", "above_valence_band_eV": null, "below_conduction_band_eV": null}]}, "structure": {"cell": {"a": 5.65, "c": 4.779}, "sites": [["Ba", "2c", "1/3", "2/3", 0.25], ["Ni", "2a", 0, 0, 0], ["O", "6h", 0.8533, 0.7066, 0.25]], "relaxed_in": "r²SCAN", "starting_structure": "a measured one from the Crystallography Open Database"}, "ground_state": {"method": "r²SCAN", "program": "our DFT code", "energy_above_hull_meV_per_atom": 0, "magnetic_order": "none"}, "notes_on_the_results": {"notes": ["VASP then ran HSE06 on five of the defect's structures and on the perfect cell, with the atoms held. Those are the states that were stable in r²SCAN or might become so, and the hybrid hasn't tested any other charge. The valence-band top is the perfect cell's highest level, moved by r²SCAN's step from its k-point to the true top, and the gap of 3.3 eV is HSE06's by our DFT code.", "The study in r²SCAN has these doubts. The closed shell at a charge of 0 came out unstable beside a stable open one, from whose structure it wasn't started. So a lower form or spin of it may have been missed, and its energy and levels aren't settled. The hybrid ran only on its structures, so a level beside a charge of 0 isn't settled here either.", "As the Fermi level rises through the gap, the defect's charge seems to go from +2 to −1, then −2. (+2/−1) isn't settled: at a charge of 0, a further hole may well be held like the one before it, but this method can't show by how much. Whatever that state's energy, the charges +1 and −1 cross 1.55 eV above the valence-band top and 1.70 eV below the conduction-band bottom, so the acceptor level is at least that deep. The charge of +2 may not be stable at all, since the state at a charge of 0 may lie lower. (−1/−2) isn't settled, and came out 1.98 eV above the valence-band top and 1.27 eV below the conduction-band bottom.", "Counting from the valence-band top, the study from r²SCAN's energies, in the same gap, has (+2/+1) at 1.95 eV; (+1/−1) at 2.32 eV; (−1/−2) at 2.88 eV. Not all of that study's levels are settled.", "At a charge of +2, with two unpaired electrons and 72% of the atoms' spin on one Ni, it has 3 O at 1.77 Å. At a charge of −1, with one unpaired electron and 81% of the atoms' spin on four Ni, it has 3 O at 1.76 Å. At a charge of −2, with four unpaired electrons and 74% of the atoms' spin on four Ni, it has 4 O at 1.87 Å.", "At a charge of +1, HSE06 leaves a force of 0.9 eV/Å, net of any in the perfect cell, on an atom of a localised state that misses being stable by 0.42 eV, so that state might gain up to some tenths of an eV by relaxing.", "Where Ni has a partly filled d or f shell, its levels are less sure, since its structures and spins are r²SCAN's, and a hybrid too can misplace such a shell. At a charge of −1 the host's own atoms have taken moments in the hybrid, which the runs without spin lack. That can make it far too stable, so these levels and energies can't be trusted.", "These further numbers aren't settled. By HSE06's own states, at +2, +1, 0, −1 and −2, (0/−1) lies 0.41 eV inside the valence band, and (+2/−1) lies 1.49 eV below the conduction-band bottom."]}, "run_times": {"this_property": ["Our DFT code, r²SCAN single point (10 atoms, 80 k-points): 6 s on 4 vCPUs (AMD EPYC).", "Our DFT code, HSE06 single point with band energies (10 atoms, 80 k-points, bands at 2 k-points): 32 s on 16 vCPUs (AMD EPYC).", "Our DFT code, r²SCAN single point with band energies (10 atoms, 150 k-points, bands at 4 k-points): 6 s on 4 vCPUs (AMD EPYC).", "Our DFT code, r²SCAN DFPT Γ-point phonons, permittivity and Born charges with their ground state (10 atoms, 150 k-points, further k-points of its own for the field's response): 18 s on 16 vCPUs (AMD EPYC).", "Our DFT code, r²SCAN DFPT Γ-point phonons with their ground state (10 atoms, 576 k-points): 37 s on 16 vCPUs (AMD EPYC).", "pydefect, finite-size charge corrections, 38 runs: 2 to 3 s each on 4 vCPUs, summing to 94 s.", "Its runs, timed or not, include those on the perfect crystal, and the semilocal search for the defect's structures."]}}